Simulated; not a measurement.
{"formula": "HfMoO4", "space_group": "C2/m", "property": "band gap", "method": {"name": "HSE06, without phonons or spin–orbit coupling", "program": "dft", "known_error": "In our one test on a magnet of a 4d or 5d metal HSE06's gap was about 2 eV wider than the measured one, and in 44 magnetic insulators of 3d metals it missed by 0.7 eV on average."}, "notes": ["Those differ slightly, which adds to the error of any difference between the runs, and can by itself fail a check.", "Whether the gap is direct is judged in the zone of the magnetic cell, which is twice as large as the crystal's primitive cell and folds its bands.", "An atomic sphere holds only a third to three quarters of a 4d or 5d ion's spin.", "The remaining notes are on the crystal's structure and ground state.", "The gap in r²SCAN+U may be too narrow, but a U on Mo or W can also open a gap in a crystal that is really a metal.", "r²SCAN+U can choose the wrong magnetic order, or give one to a crystal that really has none.", "With a U, an order of the d orbitals can distort a crystal far more than it really does."], "caution": "Some of these results are doubtful; see the notes after them.", "values": {"band_gap_eV": 1.76, "gap_type": "indirect, but nearly direct", "least_direct_gap_eV": 1.78, "band_gap_with_spin_orbit_eV": null, "sizes_of_the_largest_moments_within_atomic_spheres_μB": {"Mo": 1.13}}, "structure": {"cell": {"a": 6.747, "b": 6.711, "c": 3.216, "beta": 91.38}, "sites": [["Hf", "2a", 0, 0, 0], ["Mo", "2d", 0, 0.5, 0.5], ["O", "4h", 0, 0.1975, 0.5], ["O", "4i", 0.3098, 0, 0.0119]], "relaxed_in": "r²SCAN+U (U = 2.7 eV on Mo)", "starting_structure": "a calculated one from the Alexandria database"}, "ground_state": {"method": "r²SCAN+U", "program": "dft", "energy_above_hull_meV_per_atom": 56, "band_gap_eV": 1.55, "band_gap_with_spin_orbit_eV": 1.54, "magnetic_order": "antiferromagnetic"}, "notes_on_the_results": {"notes": ["HSE06 can hold up moments and open a false gap in a compound of a 4d or 5d metal that is really a metal, as many ruthenates and molybdates are.", "HSE06 with spin–orbit coupling isn't set up here for magnets. The change that the coupling makes in r²SCAN+U would leave a gap of 1.75 eV, but what it does to this partly filled shell there needn't hold in HSE06.", "The remaining notes are on the crystal's structure and ground state.", "The crystal's relaxation began in space group Cmmm with 6 atoms in the primitive cell, and didn't keep that symmetry.", "A U works against bonds between atoms of Mo or W, and favours moments in their place: in our tests with r²SCAN, it removed the pairs of MoO₂'s measured structure, and took the real La₂Mo₂O₇ from 9 to 67 meV per atom above the hull. Here such atoms have moments and lie near enough to bond, so those moments, the structure and any gap may be false, and the crystal may seem more stable than it is."]}, "run_times": {"this_property": ["HSE06 single point with band energies (12 atoms, 60 k-points, bands at 6 k-points, spin-polarised): 44 s on 16 vCPUs (AMD EPYC).", "PBEsol+U single point, 2 runs (12 atoms, 18 k-points, spin-polarised): 5 to 6 s each on 4 vCPUs (AMD EPYC).", "PBEsol+U search for the lowest filling of the orbitals (12 atoms, 18 k-points, spin-polarised, light settings): 18 s on 4 vCPUs (AMD EPYC).", "HSE06 single point with band energies (12 atoms, 60 k-points, bands at 6 k-points, spin-polarised): 2.9 min on 16 vCPUs (AMD EPYC).", "Together these used 59 vCPU-minutes."]}}